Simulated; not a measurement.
{"formula": "La8Ge3Se5", "space_group": "R-3m", "property": "surface energy and work function", "of": {"face": "(1 0 -1 1)", "terminations": ["half a plane of La, with Ge2Se2 at 1.74 Å beneath it as cut", "half a plane of La, with GeSe3 at 1.78 Å, 4 La at 3.58 Å and Ge2Se2 at 5.34 Å beneath it as cut"]}, "method": {"name": "r²SCAN+rVV10 on a slab", "program": "dft", "known_error": "In our r²SCAN tests, work functions were 0.2 eV too low on average and up to 0.7 (37 faces of 16 crystals), and five elements' mean surface energies within 21% of measurement; compounds' are untested."}, "notes": ["The surface stress is rough: in our test on one face of a metal, it went from 0.8 to 1.9 N/m with the mesh and the thickness.", "The cut leaves half of one plane on each side, and a face that ends in a whole plane can have very different values.", "The cut breaks 13.7 La–Se (3.08 to 3.14 Å) and 4.6 La–Ge (3.03 to 3.05 Å) bonds per nm², for the two new faces together.", "The slab's two sides differ, so its energy and stress are their means, and any pair of numbers is in the order of the terminations.", "The slab is bare and stoichiometric. A learned potential (PET-OMat) chose its cut and starting positions, from which r²SCAN+rVV10 relaxed it, with its middle held. A reconstruction may have been missed, and no other thickness was tried."], "structure": {"cell": {"a": 8.727, "c": 21.345}, "sites": [["La", "6c", 0, 0, 0.2472], ["La", "18h", 0.1638, 0.8362, 0.0862], ["Ge", "9d", 0.5, 0, 0.5], ["Se", "3a", 0, 0, 0], ["Se", "3b", 0, 0, 0.5], ["Se", "9e", 0.5, 0, 0]], "relaxed_in": "r²SCAN+rVV10", "starting_structure": "a guess, made by putting other elements into another crystal's structure, and relaxing or resizing it with learned potentials", "slab": {"atoms": 32, "thickness_A": 14.2, "surface_cell": {"a": 8.72, "b": 8.72, "gamma": 119.9}}}, "values": {"mean_surface_energy_J_per_m2": 1.41, "work_function_eV": [1.71, 2.2], "mean_tensile_surface_stress_averaged_over_directions_N_per_m": -0.1, "outer_atoms_move_out_from_slab_middle_A": [{"La": -0.29}, {"La": -0.39}]}, "ground_state": {"method": "r²SCAN+rVV10", "program": "dft", "energy_above_hull_meV_per_atom": 4, "magnetic_order": "none"}, "notes_on_the_results": {"notes": ["Another cut of this face gives 1.42 J/m², as the mean of its two sides."]}, "run_times": {"this_property": ["The learned potential PET-OMat, first guess at the structure, which DFT may not use (16 atoms): 8 s on 4 vCPUs (AMD EPYC).", "The learned potential PET-OMat, screening and relaxations of candidate slabs, 3 runs (at most 112 atoms): from 30 s (1 face) to 3.0 min (12 faces) on 16 vCPUs, summing to 4.2 min.", "r²SCAN+rVV10 relaxation in a fixed cell, 4 runs (32 atoms, 25 k-points, cell with vacuum): from 2.4 min (4 steps) to 3.6 min (5 steps) on 16 vCPUs (Intel Xeon), summing to 12 min.", "r²SCAN+rVV10 single point, 7 runs: from 74 s (16 atoms, 490 k-points) to 3.3 min (32 atoms, 49 k-points, cell with vacuum) on 16 vCPUs (Intel Xeon), summing to 15 min.", "Together these used 8.3 vCPU-hours.", "These runs were for 4 cuts of its faces together."]}}